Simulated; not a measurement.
{"reaction": "[Cd(H₂O)₇]²⁺ + C₂H₃N₃ ⇌ [Cd(C₂H₃N₃)(H₂O)₅]²⁺ + 2 H₂O", "what": "Binding of C₂H₃N₃, to give Cd(II) with 1 × 1,2,4-triazole, at a net charge of +2", "ligand": {"name": "1,2,4-triazole", "as_a_neutral_molecule": "C₂H₃N₃", "SMILES_without_its_movable_protons,_and_with_its_donors_numbered": "c1[n:3]c[n-:1][n:2]1"}, "about": "An equilibrium in water at 25 °C and infinite dilution, of the sort that decides what wet etches, cleans and polishes dissolve and keep in solution. A complex here has one central atom, and is given in its lowest form found, with whatever number of bound waters that has. Ions and ligands are crossed to fill series, so many of these species would really precipitate, polymerise or react further, or form too slowly to be seen, and none of that is considered.", "series": ["Binding of C₂H₃N₃, to give M(II) with 1 × 1,2,4-triazole, at a net charge of +2", "Binding of L, with a charge of 0, to give Cd(II) with 1 × L, at a net charge of +2", "Binding of C₂H₃N₃, to give Cd(II) with n × 1,2,4-triazole, at a net charge of +2"], "method": {"solvent": "There are two models of the water, both inside a continuum. The fuller one gives each solute 12 explicit outer waters, beyond any that are bound to its centre. The other has no outer waters. The continuum has no hydrogen bonds, and hydrates small or highly charged ions too weakly, so without outer waters a reaction that neutralises charge is often too favourable by many powers of ten.", "structures": "The learned potential OrbMol-v2, with a cheap continuum and corrections from DFT, searched the number of bound waters, the donors, the protons' places, the shape and the conformation. The lowest forms were then relaxed in B3LYP-D4 by PySCF, in C-PCM water with SMD's radii, with def2-SVP on H to F, def2-TZVP on heavier atoms (less the main groups' f functions), and diffuse functions on N, chalcogens and halogens. They were ranked by their free energy in ωB97M-V, the main method, less 8 kJ/mol for each bound water, which is our estimate of its gain from outer waters. The lowest was given outer waters, as were any close second and any likely form with one or two more bound waters, which may last only among outer ones. The lowest of those was then taken, by that method and the potential's vibrations, or by DFT's own where those were in doubt. It's used in every method. The model with no outer waters uses the form from which that cluster was begun, which needn't be its own lowest. Except under its clusters, a species is described below as it is with no outer waters.", "outer_waters": "The learned potential searched about 250 arrangements of the outer waters on that form, and B3LYP-D4 relaxed the whole of the likeliest cluster in which the solute keeps its protons and ligands. Its vibrations are from one-sided differences of DFT's forces, less the potential's estimate of their anharmonic error. A solute X has the chemical potential of X(H₂O)₁₂, less that of (H₂O)₁₂ at a twelfth of the liquid's concentration. One minimum so stands for the liquid's many arrangements. Bound waters may come off as it relaxes, which leaves more than 12 outer ones, and those further ones are subtracted at water's own chemical potential. The solute's conformation isn't searched again among the waters, so it may keep an inner hydrogen bond that they would really open. A free ligand, or an ion with only water's ligands, usually has the mean of two or three independent searches. Any CCSD(T) value with outer waters is ωB97M-V's, plus what CCSD(T) changes in the reaction without them, in which each proton is for this counted as H₃O⁺ less H₂O. There is none if a species has another form among the waters.", "free_energies": "All methods share the terms for nuclear motion: a rigid rotor with B3LYP-D4's unscaled harmonic vibrations, from differences of its forces, with Grimme's free-rotor entropy for modes under about 100 cm⁻¹. Small imaginary wavenumbers, which waters' nearly free turns often give, count as real. The terms include the spin's multiplicity and the symmetry number, which for a complex and its clusters is that of its donors on the nearest ideal polyhedron, halved if it's chiral and its ligand isn't. A linear complex has the whole molecule's, if that is larger. Other forms, conformers and orbital degeneracy aren't counted. Solutes are at 1 mol/L, and water is the pure liquid.", "energies": "Final energies are single points by PySCF, in the def2-TZVPD basis with density fitting, in SMD's continuum of water at 25 °C, with SMD18's radii for Br and I and at least 2 Å for each metal. Elements past Kr have def2's scalar-relativistic core potentials, and there is no other relativity, no spin–orbit coupling and no counterpoise correction. The second continuum is C-PCM, with 1.2 times the van der Waals radii (1.32 Å for H, and at least 2.4 Å for metals) and no surface tensions. The values in a vacuum are on the same structures. There most ions with two or more negative charges don't bind their last electrons, which only the basis holds in. CCSD(T) is a composite estimate of its basis limit in a vacuum, with ωB97M-V's solvation energy added: Hartree–Fock in quadruple zeta, MP2's correlation extrapolated from triple and quadruple zeta (both by PySCF), and Psi4's DLPNO-CCSD(T) less its local MP2 in triple zeta, with its normal cut-offs, but for a tight one on pairs and looser ones on triples. The bases are jun-cc-pV(n+d)Z for H, B to F and Al to Cl, cc-pwCVnZ for the d block, and aug-cc-pwCVnZ less its highest diffuse shell for the heavier p block, with core potentials from Cu on. The d block's outer cores and the heavier p block's d shells are correlated, and other cores are frozen. On 14 small reactions of ours, the local approximation was 0.014 eV (0.6% of their mean size) from canonical CCSD(T) on average, and at most 0.04 eV (3%), and bound every complex a little too weakly.", "water": "With outer waters, a water molecule's chemical potential is the step from (H₂O)₁₂ to (H₂O)₁₃, by the means of about 16 searches of each. Without them, it's that of one molecule in the continuum, at 55.34 mol/L.", "properties": "Charges, spins and Wiberg's bond orders are of ωB97M-V's orbitals in SMD, in intrinsic atomic orbitals that are built on the free atoms' Hartree–Fock orbitals. The frontier levels are that calculation's too, where the lowest empty one is often a diffuse state, and the dipole is about the centre of mass.", "tests": "Of 464 species that were searched again with twice the starts, 13 came out over 14 kJ/mol lower with outer waters, which is 2.5 powers of ten in a constant, and 13 as much higher. The largest fall was 25 kJ/mol. Of 925 searches of outer waters on ions that had several, 1 ended over 25 kJ/mol above their middle one, or the lower of two. Such a stray is left out, but wouldn't be noticed in a complex with a ligand, which nearly always has only one. In 189 reactions with no outer waters, ωB97M-V/def2-QZVPPD was 2.9 kJ/mol from the main method on average (4.2% of their free energies' mean size). In 189 reactions with no outer waters, ωB97M-V by Psi4 was 0.9 kJ/mol from the main method on average (1.3% of their free energies' mean size).", "runs": "The runs below include those on rival forms, whose warnings needn't apply to the forms that are used."}, "results": [{"model": "with 12 outer waters", "equation": "[Cd(H₂O)₇]²⁺ + C₂H₃N₃ ⇌ [Cd(C₂H₃N₃)(H₂O)₅]²⁺ + 2 H₂O", "known_error": "Against 553 binding constants that were measured, or follow from measured constants, ωB97M-V's values with 12 outer waters were 2.5 powers of ten off on average (50% of their mean size), with a mean error of +1.8. The other methods' average misses were: PBE0-D3(BJ) 3.3, r²SCAN-D4 2.9, CCSD(T) 2.5 (on 131). Between like-charged cases that differ only in the ion or the ligand, the 2741 changes were off by 67% of their measured mean size, and 92% of the 1754 of a power of ten or more had the right sign. Within one oxidation state, the 2708 changes were off by 67% of their measured mean size, and 92% of the 1736 of a power of ten or more had the right sign. The check of ωB97M-V, whose marks were 2 powers of ten, 50% and 85%, was missed. For the 270 with a ligand that we class, like this one, as binding by one donor, the mean error was +0.3, with a standard deviation of 1.9. For the 78 with this case's charges, the mean error was +2.4, with a standard deviation of 1.8. For the 25 with this ion, the mean error was +1.1, with a standard deviation of 2.6. Too few have this ligand to give an error for those.", "scatter": "Independent searches of one solute's outer waters scatter by about 6 kJ/mol, which here is a standard deviation of about 1.4 in the value.", "log₁₀ K of binding": {"ωB97M-V": 3.5, "PBE0-D3(BJ)": 5.1, "r²SCAN-D4": 3.7, "CCSD(T)": 4.7}, "agreement": "The 4 methods agree in sign, and span 1.6, or 46% of ωB97M-V's value. They share the structures and the model of the water, whose errors aren't in that spread."}, {"model": "with no outer waters", "equation": "[Cd(H₂O)₇]²⁺ + C₂H₃N₃ ⇌ [Cd(C₂H₃N₃)(H₂O)₅]²⁺ + 2 H₂O", "known_error": "Against 553 binding constants that were measured, or follow from measured constants, ωB97M-V's values with no outer waters were 9.3 powers of ten off on average (185% of their mean size), with a mean error of +9.3. The other methods' average misses were: PBE0-D3(BJ) 10.0, r²SCAN-D4 10.1, LC-ωPBE-D3(BJ) 10.4, CCSD(T) 9.1 (on 188). Between like-charged cases that differ only in the ion or the ligand, the 2741 changes were off by 121% of their measured mean size, and 93% of the 1754 of a power of ten or more had the right sign. Within one oxidation state, the 2708 changes were off by 120% of their measured mean size, and 93% of the 1736 of a power of ten or more had the right sign. The check of ωB97M-V, whose marks were 2 powers of ten, 50% and 85%, was missed. For the 270 with a ligand that we class, like this one, as binding by one donor, the mean error was +6.9, with a standard deviation of 5.1. For the 78 with this case's charges, the mean error was +4.3, with a standard deviation of 3.5. For the 25 with this ion, the mean error was +6.9, with a standard deviation of 4.5. Too few have this ligand to give an error for those.", "log₁₀ K of binding": {"ωB97M-V": 1.8, "PBE0-D3(BJ)": 3.2, "r²SCAN-D4": 1.0, "LC-ωPBE-D3(BJ)": 4.0, "CCSD(T)": 3.0}, "agreement": "The 5 methods agree in sign, and span 3.0, or 167% of ωB97M-V's value. They share the structures and the model of the water, whose errors aren't in that spread.", "in_another_continuum": {"ωB97M-V in C-PCM": 3.6}}], "free_energy's_parts_kJ_per_mol": {"ωB97M-V energy in a vacuum": -33.9, "ωB97M-V SMD solvation": 31.9, "B3LYP-D4 nuclear motion, with spin and symmetry": -8.5, "total with no outer waters": -10.6, "ωB97M-V change to the model with outer waters": -9.5, "total with 12 outer waters": -20.1}, "species": [{"species": "[Cd(H₂O)₇]²⁺", "spin": "singlet", "coordination_number": 7, "shape": "capped trigonal prismatic", "bonds_to_the_centre": [{"donor": "H₂O", "B3LYP-D4_lengths_Å": [2.363, 2.377, 2.39, 2.394, 2.402, 2.414, 2.434], "ωB97M-V_bond_orders": [0.1, 0.1, 0.09, 0.09, 0.09, 0.09, 0.08]}], "ωB97M-V_charges_e": {"Cd": 1.61, "H₂O, on average": 0.06}, "most_positive_proton": {"on": "O", "ωB97M-V_charge_e": 0.429, "B3LYP-D4_bond_length_Å": 0.971}, "ωB97M-V_levels_eV": {"highest filled": -11.826, "lowest empty": 0.205}, "ωB97M-V_dipole_D": 5.0, "ωB97M-V_SMD_solvation_energy_kJ_per_mol": -905.4, "CCSD_T1_diagnostic": 0.0099, "B3LYP-D4_zero_point_energy_kJ_per_mol": 440.9, "B3LYP-D4_symmetric_stretch_of_the_bonds_to_the_centre_cm⁻¹": 290, "symmetry_number": 2, "searched": {"relaxations by the learned potential": 264, "constitutions ranked by DFT": 12, "forms that DFT began to relax": 7}, "other_forms": [{"form": "[Cd(H₂O)₆]²⁺", "spin": "singlet", "shape": "octahedral", "donors": {"H₂O": 6}, "free_energy_above_it_with_no_outer_waters_kJ_per_mol": {"ωB97M-V": -4.4, "PBE0-D3(BJ)": -9.8, "r²SCAN-D4": -1.4, "LC-ωPBE-D3(BJ)": -11.4}}, {"form": "[Cd(H₂O)₅]²⁺", "spin": "singlet", "shape": "trigonal bipyramidal", "donors": {"H₂O": 5}, "free_energy_above_it_with_no_outer_waters_kJ_per_mol": {"ωB97M-V": 10.3, "PBE0-D3(BJ)": 2.7, "r²SCAN-D4": 17.3, "LC-ωPBE-D3(BJ)": -0.6}}], "forms_compared_with_outer_waters": {"about": "Each is from its own search, and as DFT left it. Their free energies are by ωB97M-V and the learned potential's vibrations, and are unsure by about 10 kJ/mol. ", "forms": [{"form": "[Cd(H₂O)₇]²⁺", "spin": "singlet", "shape": "capped trigonal prismatic", "donors": {"H₂O": 7}, "free_energy_kJ_per_mol": 0}, {"form": "[Cd(H₂O)₆]²⁺", "spin": "singlet", "shape": "octahedral", "donors": {"H₂O": 6}, "free_energy_kJ_per_mol": 0}]}, "its_clusters_with_outer_waters": [{"hydrogen_bonds_given_to_the_outer_waters": 13, "hydrogen_bonds_taken_from_them": 3, "ωB97M-V_charge_on_them_e": 0.59, "B3LYP-D4_bonds_to_the_centre_Å": {"H₂O": [2.393, 2.398, 2.408, 2.408, 2.417, 2.456, 2.457]}, "ωB97M-V_chemical_potential_less_that_with_no_outer_waters_kJ_per_mol": -9.7}, {"hydrogen_bonds_given_to_the_outer_waters": 14, "hydrogen_bonds_taken_from_them": 4, "ωB97M-V_charge_on_them_e": 0.58, "B3LYP-D4_bonds_to_the_centre_Å": {"H₂O": [2.386, 2.4, 2.403, 2.42, 2.434, 2.437, 2.493]}, "ωB97M-V_chemical_potential_less_that_with_no_outer_waters_kJ_per_mol": -15.1}]}, {"species": "C₂H₃N₃", "spin": "singlet", "the_ligands'_movable_protons_are_on": {"ring N (like atom 1)": 1}, "most_positive_proton": {"on": "N", "ωB97M-V_charge_e": 0.378, "B3LYP-D4_bond_length_Å": 1.02}, "ωB97M-V_most_negative_donor's_charge_e": -0.51, "ωB97M-V_levels_eV": {"highest filled": -10.079, "lowest empty": 1.347}, "ωB97M-V_dipole_D": 4.02, "ωB97M-V_SMD_solvation_energy_kJ_per_mol": -46.5, "CCSD_T1_diagnostic": 0.0138, "B3LYP-D4_zero_point_energy_kJ_per_mol": 157.5, "symmetry_number": 1, "searched": {"relaxations by the learned potential": 132, "constitutions ranked by DFT": 2, "forms that DFT began to relax": 2}, "its_clusters_with_outer_waters": [{"hydrogen_bonds_given_to_the_outer_waters": 1, "hydrogen_bonds_taken_from_them": 3, "ωB97M-V_charge_on_them_e": -0.1, "ωB97M-V_chemical_potential_less_that_with_no_outer_waters_kJ_per_mol": 20.5}, {"hydrogen_bonds_given_to_the_outer_waters": 1, "hydrogen_bonds_taken_from_them": 3, "ωB97M-V_charge_on_them_e": -0.1, "ωB97M-V_chemical_potential_less_that_with_no_outer_waters_kJ_per_mol": 21.4}, {"hydrogen_bonds_given_to_the_outer_waters": 1, "hydrogen_bonds_taken_from_them": 2, "ωB97M-V_charge_on_them_e": -0.1, "ωB97M-V_chemical_potential_less_that_with_no_outer_waters_kJ_per_mol": 20.8}]}, {"species": "[Cd(C₂H₃N₃)(H₂O)₅]²⁺", "spin": "singlet", "coordination_number": 6, "shape": "octahedral", "opposite_each_other": ["H₂O and H₂O", "H₂O and H₂O", "H₂O and ring N (like atom 3) of C₂H₃N₃"], "bonds_to_the_centre": [{"donor": "ring N (like atom 3) of C₂H₃N₃", "B3LYP-D4_lengths_Å": [2.265], "ωB97M-V_bond_orders": [0.17]}, {"donor": "H₂O", "B3LYP-D4_lengths_Å": [2.349, 2.36, 2.363, 2.366, 2.368], "ωB97M-V_bond_orders": [0.11, 0.1, 0.09, 0.1, 0.1]}], "ωB97M-V_charges_e": {"Cd": 1.58, "C₂H₃N₃": 0.11, "H₂O, on average": 0.06}, "the_ligands'_movable_protons_are_on": {"ring N (like atom 1)": 1}, "most_positive_proton": {"on": "O", "ωB97M-V_charge_e": 0.432, "B3LYP-D4_bond_length_Å": 0.971}, "ωB97M-V_levels_eV": {"highest filled": -10.599, "lowest empty": 0.27}, "ωB97M-V_dipole_D": 12.12, "ωB97M-V_SMD_solvation_energy_kJ_per_mol": -858.4, "CCSD_T1_diagnostic": 0.0113, "B3LYP-D4_zero_point_energy_kJ_per_mol": 474.9, "symmetry_number": 4, "searched": {"relaxations by the learned potential": 528, "constitutions ranked by DFT": 55, "forms that DFT began to relax": 12}, "other_forms": [{"form": "[Cd(C₂H₃N₃)(H₂O)₅]²⁺", "spin": "singlet", "shape": "octahedral", "donors": {"ring N (like atom 1) of C₂H₃N₃": 1, "H₂O": 5}, "the_ligands'_movable_protons_are_on": {"ring N (like atom 3)": 1}, "free_energy_above_it_with_no_outer_waters_kJ_per_mol": {"ωB97M-V": 5.7, "PBE0-D3(BJ)": 5.0, "r²SCAN-D4": 4.2, "LC-ωPBE-D3(BJ)": 6.4}}, {"form": "[Cd(C₂H₃N₃)(H₂O)₄]²⁺", "spin": "singlet", "shape": "trigonal bipyramidal", "donors": {"ring N (like atom 3) of C₂H₃N₃": 1, "H₂O": 4}, "the_ligands'_movable_protons_are_on": {"ring N (like atom 1)": 1}, "free_energy_above_it_with_no_outer_waters_kJ_per_mol": {"ωB97M-V": 6.1, "PBE0-D3(BJ)": 3.4, "r²SCAN-D4": 9.4, "LC-ωPBE-D3(BJ)": 1.5}}], "B3LYP-D4_harmonic_wavenumbers_cm⁻¹": "54i 51i 20 31 45 48 54 61 69 74 80 87 92 95 122 135 150 166 212 240 261 261 294 380 380 386 393 403 482 485 494 496 508 643 678 692 906 908 988 1012 1084 1161 1195 1286 1334 1424 1510 1569 1571 1574 1575 1575 1576 3279 3287 3580 3748 3749 3751 3752 3753 3825 3827 3827 3828 3830", "B3LYP-D4_atoms_Å": "Cd 0.000 0.000 0.000; C 2.587 1.023 -1.751; N 2.013 0.899 -0.518; C 2.910 1.416 0.321; N 3.963 1.823 -0.392; N 3.779 1.584 -1.709; H 2.111 0.693 -2.673; H 2.825 1.502 1.402; O -1.178 2.020 -0.320; O -2.096 -0.923 0.521; O 0.921 -2.161 0.277; O 0.230 0.474 2.309; O -0.483 -0.545 -2.248; H 4.819 2.261 -0.049; H -2.036 2.034 0.134; H -0.699 2.794 0.021; H -2.315 -1.679 -0.048; H -2.131 -1.271 1.428; H 0.432 -2.711 0.912; H 1.830 -2.131 0.617; H 0.344 -0.328 2.844; H -0.556 0.911 2.676; H -1.343 -0.198 -2.539; H -0.539 -1.505 -2.388", "forms_compared_with_outer_waters": {"about": "Each is from its own search, and as DFT left it. Their free energies are by ωB97M-V and the learned potential's vibrations, and are unsure by about 10 kJ/mol. ", "forms": [{"form": "[Cd(C₂H₃N₃)(H₂O)₅]²⁺", "spin": "singlet", "shape": "octahedral", "donors": {"ring N (like atom 3) of C₂H₃N₃": 1, "H₂O": 5}, "the_ligands'_movable_protons_are_on": {"ring N (like atom 1)": 1}, "free_energy_kJ_per_mol": 0}, {"form": "[Cd(C₂H₃N₃)(H₂O)₅]²⁺", "spin": "singlet", "shape": "octahedral", "donors": {"ring N (like atom 1) of C₂H₃N₃": 1, "H₂O": 5}, "the_ligands'_movable_protons_are_on": {"ring N (like atom 3)": 1}, "free_energy_kJ_per_mol": 33}]}, "its_clusters_with_outer_waters": [{"hydrogen_bonds_given_to_the_outer_waters": 11, "hydrogen_bonds_taken_from_them": 4, "ωB97M-V_charge_on_them_e": 0.54, "B3LYP-D4_bonds_to_the_centre_Å": {"ring N (like atom 3) of C₂H₃N₃": [2.283], "H₂O": [2.313, 2.336, 2.388, 2.403, 2.409]}, "ωB97M-V_chemical_potential_less_that_with_no_outer_waters_kJ_per_mol": -19.1}], "the_first_cluster's_B3LYP-D4_atoms_Å": "Cd 0.000 0.000 0.000; C -0.962 1.459 2.797; N -0.134 0.549 2.212; C 0.617 0.096 3.215; N 0.248 0.711 4.340; N -0.757 1.582 4.095; H -1.715 2.027 2.253; H 1.408 -0.648 3.151; O 2.368 0.393 0.203; O 0.023 -0.942 -2.112; O 0.312 -2.251 0.734; O -2.307 0.334 -0.151; O -3.487 -2.099 -0.094; O 0.064 2.254 -0.831; H 0.632 0.584 5.300; H 2.396 1.303 0.590; H 2.845 0.444 -0.659; H -0.069 -0.284 -2.848; H 0.909 -1.381 -2.204; H 0.217 -3.009 0.109; H 1.244 -2.285 1.069; H -2.490 0.833 -0.977; H -2.812 -0.521 -0.192; H -3.001 -2.371 0.720; H -2.982 -2.486 -0.844; H -0.809 2.398 -1.255; H 0.714 2.312 -1.574; O -2.272 2.009 -2.333; H -2.909 2.631 -2.714; H -1.719 1.677 -3.080; O 2.018 -4.749 -2.654; H 1.219 -4.762 -2.072; H 1.688 -4.929 -3.547; O -1.878 -2.892 -2.228; H -2.186 -3.060 -3.131; H -1.231 -2.143 -2.287; O -1.990 -2.542 2.205; H -2.008 -3.424 2.606; H -1.098 -2.466 1.791; O 1.925 2.918 1.165; H 1.165 2.942 0.548; H 2.498 3.649 0.889; O 3.545 0.314 -2.288; H 3.285 -0.631 -2.399; H 4.507 0.351 -2.396; O -0.351 0.975 -3.991; H -0.342 0.777 -4.940; H 0.454 1.519 -3.806; O 2.444 -2.149 -2.027; H 2.373 -3.084 -2.352; H 2.538 -2.226 -1.064; O 1.787 2.269 -2.964; H 2.224 3.072 -3.285; H 2.501 1.605 -2.800; O 2.883 -1.934 1.540; H 3.578 -2.441 1.095; H 2.867 -1.054 1.092; O -0.087 -4.423 -0.927; H -0.825 -4.016 -1.449; H -0.477 -5.175 -0.455; O 1.235 0.423 6.938; H 1.215 -0.487 7.276; H 2.161 0.697 7.030"}], "run_times": ["a search by a learned potential (OrbMol-v2, with a cheap continuum), with single points by B3LYP-D4 in C-PCM water in PySCF, 4 runs (3 to 30 atoms): 18 to 896 s each on 8 vCPUs (AMD EPYC).", "relaxation of the likeliest forms by B3LYP-D4 in C-PCM water, in PySCF, 5 runs (16 to 27 atoms): 116 to 539 s each on 8 vCPUs (AMD EPYC, Intel Xeon).", "a search by a learned potential (OrbMol-v2, with a cheap continuum), with single points and forces by B3LYP-D4 in C-PCM water in PySCF, 3 runs (25 to 30 atoms): 228 to 911 s each on 8 vCPUs (AMD EPYC, Intel Xeon).", "relaxation of the likeliest forms by B3LYP-D4 in C-PCM water, in PySCF, 2 runs (3 to 8 atoms): 17 to 44 s each on 4 vCPUs (AMD EPYC).", "vibrations by B3LYP-D4 in C-PCM water, in PySCF, 2 runs (3 to 8 atoms): 5 to 62 s each on 4 vCPUs (AMD EPYC).", "def2-TZVPD single points in PySCF, in four functionals in SMD water, and in ωB97M-V also in C-PCM and a vacuum, 13 runs (3 to 27 atoms): 11 to 975 s each on 4 vCPUs (AMD EPYC, Intel Xeon).", "vibrations by B3LYP-D4 in C-PCM water, in PySCF, 7 runs (16 to 24 atoms): 158 to 780 s each on 16 vCPUs (AMD EPYC, Intel Xeon).", "a search of outer waters by a learned potential (OrbMol-v2, with a cheap continuum), 10 runs (44 to 63 atoms): 694 to 1,512 s each on 32 vCPUs (AMD EPYC, Intel Xeon).", "relaxation with outer waters by B3LYP-D4 in C-PCM water, in PySCF, 9 runs (44 to 60 atoms): 395 to 1,112 s each on 16 vCPUs (AMD EPYC, Intel Xeon).", "def2-TZVPD single points in PySCF, in three functionals in SMD water, 5 runs (58 to 63 atoms): 701 to 1,642 s each on 32 vCPUs (AMD EPYC).", "def2-TZVPD single points in PySCF, in three functionals in SMD water, 5 runs (44 to 55 atoms): 509 to 1,082 s each on 16 vCPUs (AMD EPYC).", "vibrations with outer waters by B3LYP-D4 in C-PCM water, in PySCF, 10 runs (44 to 63 atoms): 1,163 to 3,149 s each on 32 vCPUs (AMD EPYC, Intel Xeon).", "relaxation of the likeliest forms by B3LYP-D4 in C-PCM water, in PySCF (30 atoms): 1,092 s on 16 vCPUs (AMD EPYC).", "a search for forms with more bound waters by a learned potential (OrbMol-v2, with a cheap continuum), with single points by B3LYP-D4 in C-PCM water in PySCF (27 atoms): 108 s on 8 vCPUs (AMD EPYC).", "relaxation with outer waters by B3LYP-D4 in C-PCM water, in PySCF (63 atoms): 1,723 s on 32 vCPUs (AMD EPYC)."]}